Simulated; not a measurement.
{"formula": "EuBiW2O9", "space_group": "Pnma", "property": "a lanthanide's 4f levels, the gap with them, and whether a valence holds", "method": {"name": "r²SCAN+U on the 4f shell, starting from the crystal as relaxed in r²SCAN", "program": "our DFT code", "settings": {"U": 5, "valence": 3}, "run_in": "r²SCAN+U, with Eu³⁺ and U = 5 eV", "in_general": "The crystal is recalculated, unmoved, with U on the 4f electrons, their spins usually parallel, without spin–orbit coupling or multiplets. Gaps are mostly too narrow: at U = 5 eV, EuO gets 0.3 eV in its measured cell, against 0.9 measured (Steeneken, arXiv:1203.6771), and less if relaxed without U. Trivalent ions' 4f levels lie too low against anions' states (empty ones by 1.5–2.5 eV in four oxides), widening Ce³⁺'s gaps. Our DFT code or VASP gives the states and their weights on the 4f shell, and our own scripts steer the shell to its valence and read the levels from those weights.", "caveats": ["This method tends to put a trivalent ion's 4f levels too low against an anion's states. At U = 5 eV, measured gaps put that error at 1.5 to 2.5 eV for the empty levels of four oxides. Filled levels seem at least as far off, and the error may be different beside other anions.", "The U of 5 eV was chosen here among published values, partly by the measured gaps of the lanthanides' sesquioxides, which may have included this crystal."]}, "notes": ["Which orbitals are filled was chosen by a search in PBEsol+U, which doesn't prove that no filling is lower."], "values": {"band_gap_with_the_4f_electrons_by_r²SCAN+U_in_eV": 1.76, "position_of_the_highest_filled_4f_level_by_r²SCAN+U_in_eV": -3.8, "position_of_the_lowest_empty_4f_level_by_r²SCAN+U_in_eV": 1.8, "whether_the_4f_shell_keeps_its_valence_in_r²SCAN+U": true}, "structure": {"cell": {"a": 32.385, "b": 5.664, "c": 3.994}, "sites": [["Eu", "4c", 0.1671, 0.25, 0.2326], ["Bi", "4c", 0.0274, 0.25, 0.8008], ["W", "4c", 0.2942, 0.25, 0.2965], ["W", "4c", 0.4217, 0.25, 0.7946], ["O", "4c", 0.2404, 0.25, 0.2243], ["O", "4c", 0.298, 0.25, 0.7424], ["O", "4c", 0.4275, 0.25, 0.2406], ["O", "8d", 0.0284, 0.5225, 0.234], ["O", "8d", 0.1117, 0.5036, 0.2334], ["O", "8d", 0.1784, 0.0243, 0.729]], "relaxed_in": "r²SCAN", "starting_structure": "a measured one from the Crystallography Open Database"}, "notes_on_the_results": {"notes": ["4f levels: our DFT code calculated the crystal again in r²SCAN+U, with U − J = 5 eV on Eu's 4f electrons, which are in the valence, without spin–orbit coupling and without moving an atom. It started Eu as Eu³⁺, 4f⁶, with all 4f spins parallel.", "The shell keeps that count. Its empty orbitals take 0.10 electrons more, by mixing with the neighbours' states.", "The highest filled 4f level is centred 3.8 eV below the top of the filled states that are less than half 4f, and the lowest empty one 1.8 eV above that top. This method tends to put a trivalent ion's 4f levels too low against an anion's states. At U = 5 eV, measured gaps put that error at 1.5 to 2.5 eV for the empty levels of four oxides. Filled levels seem at least as far off, and the error may be different beside other anions.", "Band gap with the 4f electrons: 1.76 eV, from states that are 0% 4f to states that are 95% 4f. Between the states that are less than half 4f, it is about 3.3 eV.", "The spin moment on Eu is 5.89 μB, and the net spin moment 6.00 μB per formula unit. By Hund's rules the free ion has an orbital moment too, which is left out here, and which cancels the spin, for J = 0."]}, "run_times": {"this_calculation": ["Our DFT code, r²SCAN+U ground state and band edges, after a search of 4f occupations in PBEsol+U (52 atoms, 18 k-points, spin-polarised): 7.3 min on 32 vCPUs (AMD EPYC)."]}}